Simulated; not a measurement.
{"series": "Core levels after a step on hydroxylated hexagonal La₂O₃(0001), with 10.0 OH per nm²: first M(NMe₂)₄ binds at O–H and loses NMe₂ as HNMe₂; and in this step H₂O replaces the grafted group's NMe₂ with OH, releasing HNMe₂", "what_changes": "the central atom M", "about": "These values are gathered from the members' own records, and the series may have further members that aren't given here. A pair of members is compared in the methods that have both. The methods disagree on it if two put it in opposite orders, each by more than any stated margin, and it's otherwise too close to tell if one is within that margin. Signs are counted likewise. A percentage is null where the mean size is within the margin. Agreement between methods doesn't show that they're right.", "quantities": [{"quantity": "O 1s binding energy from the clean face's vacuum level, in eV", "methods_and_checks": ["Plane-wave PAW DFT in VASP 6.6.1, as the difference of total energies with and without a core hole, corrected on a surface for the hole's periodic images. Each functional takes the same structure, which r²SCAN+rVV10 in our DFT code relaxed, mostly from a learned potential's proposal. Each element's binding energies are tied to one measured line, so the functionals' agreement on their size shows little, and it's their changes between members that test them. The runs have a frozen core, and on our test molecules r²SCAN's 2p shifts of Al, Si, P and S were on average 6 to 7% larger than all-electron PySCF's, by up to 0.6 eV, and some metals' were off by as large a share or more. A small shift whose initial- and final-state parts nearly cancel can be off by a larger one. A member with unlike atoms of an element gives the sort that its note names. Unless the quantity names an element, that atom can be of another element from one member to the next, as the one that binds comes first. Outside metals each face has its own zero, its vacuum level, so a change of binding energy between faces includes that of their potentials, and spectra wouldn't show it as it stands. Members can differ in their site and coverage, and their own records have the known errors."], "members": [{"member": "Hf", "note": "1s of O in C4H13HfN2O, bonded to H and Hf; its own record has a doubt; its sort is unchecked against measurements. Its energy was slow to settle, as La₂O₃'s is without a hole too.", "r²SCAN": 534.38, "HSE06": 534.32, "PBEsol": 534.4}, {"member": "Ti", "note": "1s of O in C4H13N2OTi, bonded to H and Ti; its own record has a doubt; its sort is unchecked against measurements. Its energy was slow to settle, as La₂O₃'s is without a hole too.", "r²SCAN": 534.91, "HSE06": 534.89, "PBEsol": 534.91}, {"member": "Zr", "note": "1s of O in C4H13N2OZr, bonded to H and Zr; its own record has a doubt; its sort is unchecked against measurements. Its energy was slow to settle, as La₂O₃'s is without a hole too.", "r²SCAN": 534.29, "HSE06": 534.25, "PBEsol": 534.33}], "agreement": {"margin": 0.1, "all methods": {"on_each_member's_sign": {"agree": 3, "disagree": 0}, "on_each_pair's_order": {"agree": 2, "disagree": 0, "too_close_to_tell": 1}}, "HSE06 against r²SCAN": {"on_each_member's_sign": {"agree": 3, "disagree": 0}, "on_each_pair's_order": {"agree": 2, "disagree": 0, "too_close_to_tell": 1}, "mean_difference": -0.04, "mean_absolute_difference_as_percent_of_the_mean_size": 0.0, "mean_absolute_difference_in_changes_between_members_as_percent_of_their_mean_size": 6.5}, "PBEsol against r²SCAN": {"on_each_member's_sign": {"agree": 3, "disagree": 0}, "on_each_pair's_order": {"agree": 2, "disagree": 0, "too_close_to_tell": 1}, "mean_difference": 0.02, "mean_absolute_difference_as_percent_of_the_mean_size": 0.0, "mean_absolute_difference_in_changes_between_members_as_percent_of_their_mean_size": 6.5}}}, {"quantity": "N 1s binding energy from the clean face's vacuum level, in eV", "methods_and_checks": ["Plane-wave PAW DFT in VASP 6.6.1, as the difference of total energies with and without a core hole, corrected on a surface for the hole's periodic images. Each functional takes the same structure, which r²SCAN+rVV10 in our DFT code relaxed, mostly from a learned potential's proposal. Each element's binding energies are tied to one measured line, so the functionals' agreement on their size shows little, and it's their changes between members that test them. The runs have a frozen core, and on our test molecules r²SCAN's 2p shifts of Al, Si, P and S were on average 6 to 7% larger than all-electron PySCF's, by up to 0.6 eV, and some metals' were off by as large a share or more. A small shift whose initial- and final-state parts nearly cancel can be off by a larger one. A member with unlike atoms of an element gives the sort that its note names. Unless the quantity names an element, that atom can be of another element from one member to the next, as the one that binds comes first. Outside metals each face has its own zero, its vacuum level, so a change of binding energy between faces includes that of their potentials, and spectra wouldn't show it as it stands. Members can differ in their site and coverage, and their own records have the known errors."], "members": [{"member": "Hf", "note": "1s of N in C4H13HfN2O, bonded to 2 C and Hf; its own record has a doubt; its sort is unchecked against measurements. Its energy was slow to settle, as La₂O₃'s is without a hole too.", "r²SCAN": 400.92, "HSE06": 400.98, "PBEsol": 401.07}, {"member": "Ti", "note": "1s of N in C4H13N2OTi, bonded to 2 C and Ti; its own record has a doubt; its sort is unchecked against measurements. Its energy was slow to settle, as La₂O₃'s is without a hole too.", "r²SCAN": 401.27, "HSE06": 401.31, "PBEsol": 401.41}, {"member": "Zr", "note": "1s of N in C4H13N2OZr, bonded to 2 C and Zr; its own record has a doubt; its sort is unchecked against measurements. Its energy was slow to settle, as La₂O₃'s is without a hole too.", "r²SCAN": 400.88, "HSE06": 400.92, "PBEsol": 401.03}], "agreement": {"margin": 0.1, "all methods": {"on_each_member's_sign": {"agree": 3, "disagree": 0}, "on_each_pair's_order": {"agree": 2, "disagree": 0, "too_close_to_tell": 1}}, "HSE06 against r²SCAN": {"on_each_member's_sign": {"agree": 3, "disagree": 0}, "on_each_pair's_order": {"agree": 2, "disagree": 0, "too_close_to_tell": 1}, "mean_difference": 0.0467, "mean_absolute_difference_as_percent_of_the_mean_size": 0.0, "mean_absolute_difference_in_changes_between_members_as_percent_of_their_mean_size": 5.1}, "PBEsol against r²SCAN": {"on_each_member's_sign": {"agree": 3, "disagree": 0}, "on_each_pair's_order": {"agree": 2, "disagree": 0, "too_close_to_tell": 1}, "mean_difference": 0.147, "mean_absolute_difference_as_percent_of_the_mean_size": 0.0, "mean_absolute_difference_in_changes_between_members_as_percent_of_their_mean_size": 2.6}}}, {"quantity": "C 1s binding energy from the clean face's vacuum level, in eV", "methods_and_checks": ["Plane-wave PAW DFT in VASP 6.6.1, as the difference of total energies with and without a core hole, corrected on a surface for the hole's periodic images. Each functional takes the same structure, which r²SCAN+rVV10 in our DFT code relaxed, mostly from a learned potential's proposal. Each element's binding energies are tied to one measured line, so the functionals' agreement on their size shows little, and it's their changes between members that test them. The runs have a frozen core, and on our test molecules r²SCAN's 2p shifts of Al, Si, P and S were on average 6 to 7% larger than all-electron PySCF's, by up to 0.6 eV, and some metals' were off by as large a share or more. A small shift whose initial- and final-state parts nearly cancel can be off by a larger one. A member with unlike atoms of an element gives the sort that its note names. Unless the quantity names an element, that atom can be of another element from one member to the next, as the one that binds comes first. Outside metals each face has its own zero, its vacuum level, so a change of binding energy between faces includes that of their potentials, and spectra wouldn't show it as it stands. Members can differ in their site and coverage, and their own records have the known errors."], "members": [{"member": "Hf", "note": "1s of C in C4H13HfN2O, bonded to 3 H and N; its own record has a doubt; its sort is unchecked against measurements. Its energy was slow to settle, as La₂O₃'s is without a hole too.", "r²SCAN": 288.96, "HSE06": 288.99, "PBEsol": 288.89}, {"member": "Ti", "note": "1s of C in C4H13N2OTi, bonded to 3 H and N; its own record has a doubt; its sort is unchecked against measurements. Its energy was slow to settle, as La₂O₃'s is without a hole too.", "r²SCAN": 289.44, "HSE06": 289.46, "PBEsol": 289.38}, {"member": "Zr", "note": "1s of C in C4H13N2OZr, bonded to 3 H and N; its own record has a doubt; its sort is unchecked against measurements. Its energy was slow to settle, as La₂O₃'s is without a hole too.", "r²SCAN": 289.17, "HSE06": 289.18, "PBEsol": 289.13}], "agreement": {"margin": 0.1, "all methods": {"on_each_member's_sign": {"agree": 3, "disagree": 0}, "on_each_pair's_order": {"agree": 3, "disagree": 0}}, "HSE06 against r²SCAN": {"on_each_member's_sign": {"agree": 3, "disagree": 0}, "on_each_pair's_order": {"agree": 3, "disagree": 0}, "mean_difference": 0.02, "mean_absolute_difference_as_percent_of_the_mean_size": 0.0, "mean_absolute_difference_in_changes_between_members_as_percent_of_their_mean_size": 4.2}, "PBEsol against r²SCAN": {"on_each_member's_sign": {"agree": 3, "disagree": 0}, "on_each_pair's_order": {"agree": 3, "disagree": 0}, "mean_difference": -0.0567, "mean_absolute_difference_as_percent_of_the_mean_size": 0.0, "mean_absolute_difference_in_changes_between_members_as_percent_of_their_mean_size": 6.2}}}, {"quantity": "shift from the substrate's own line, of a surface atom that the species has changed, in eV", "methods_and_checks": ["Plane-wave PAW DFT in VASP 6.6.1, as the difference of total energies with and without a core hole, corrected on a surface for the hole's periodic images. Each functional takes the same structure, which r²SCAN+rVV10 in our DFT code relaxed, mostly from a learned potential's proposal. Each element's binding energies are tied to one measured line, so the functionals' agreement on their size shows little, and it's their changes between members that test them. The runs have a frozen core, and on our test molecules r²SCAN's 2p shifts of Al, Si, P and S were on average 6 to 7% larger than all-electron PySCF's, by up to 0.6 eV, and some metals' were off by as large a share or more. A small shift whose initial- and final-state parts nearly cancel can be off by a larger one. A member with unlike atoms of an element gives the sort that its note names. Unless the quantity names an element, that atom can be of another element from one member to the next, as the one that binds comes first. Outside metals each face has its own zero, its vacuum level, so a change of binding energy between faces includes that of their potentials, and spectra wouldn't show it as it stands. Members can differ in their site and coverage, and their own records have the known errors."], "members": [{"member": "Hf", "note": "1s of surface O bonded to 2 La, and to Hf of the species; its own record has a doubt; its sort is unchecked against measurements. Its energy was slow to settle, as La₂O₃'s is without a hole too.", "r²SCAN": 0.33, "HSE06": 0.34, "PBEsol": 0.26}, {"member": "Ti", "note": "1s of surface O bonded to 2 La, and to Ti of the species; its own record has a doubt; its sort is unchecked against measurements. Its energy was slow to settle, as La₂O₃'s is without a hole too.", "r²SCAN": 1.03, "HSE06": 1.06, "PBEsol": 0.9}, {"member": "Zr", "note": "1s of surface O bonded to 2 La, and to Zr of the species; its own record has a doubt; its sort is unchecked against measurements. Its energy was slow to settle, as La₂O₃'s is without a hole too.", "r²SCAN": 0.34, "HSE06": 0.35, "PBEsol": 0.27}], "agreement": {"margin": 0.1, "all methods": {"on_each_member's_sign": {"agree": 3, "disagree": 0}, "on_each_pair's_order": {"agree": 2, "disagree": 0, "too_close_to_tell": 1}}, "HSE06 against r²SCAN": {"on_each_member's_sign": {"agree": 3, "disagree": 0}, "on_each_pair's_order": {"agree": 2, "disagree": 0, "too_close_to_tell": 1}, "mean_difference": 0.0167, "mean_absolute_difference_as_percent_of_the_mean_size": 2.9, "mean_absolute_difference_in_changes_between_members_as_percent_of_their_mean_size": 2.9}, "PBEsol against r²SCAN": {"on_each_member's_sign": {"agree": 3, "disagree": 0}, "on_each_pair's_order": {"agree": 2, "disagree": 0, "too_close_to_tell": 1}, "mean_difference": -0.09, "mean_absolute_difference_as_percent_of_the_mean_size": 15.9, "mean_absolute_difference_in_changes_between_members_as_percent_of_their_mean_size": 8.6}}}]}